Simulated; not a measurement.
{"formula": "Na2Tl3OsO6", "space_group": "C2/m", "property": "band gap", "method": {"name": "HSE06, without phonons or spin–orbit coupling", "program": "dft", "known_error": "In our one test on a magnet of a 4d or 5d metal HSE06's gap was about 2 eV wider than the measured one, and in 44 magnetic insulators of 3d metals it missed by 0.7 eV on average."}, "notes": ["The least direct gap is taken within one spin.", "Spin–orbit coupling, which is left out, may narrow or close this gap.", "In our tests on 202 insulators with thallium, it took 0.15 eV off the gap in the median, and up to 1.0.", "HSE06's band edges were sought on its k-mesh, at points where the ground state's bands lie at or near their edges, and where its own levels pointed to a narrower gap. So a place that symmetry doesn't fix is usually taken from those bands, and is only rough.", "HSE06 with spin–orbit coupling isn't set up here for magnets.", "An atomic sphere holds only a third to three quarters of a 4d or 5d ion's spin.", "Coordinates of k are in the reciprocal axes of the conventional cell.", "The remaining notes are on the crystal's structure and ground state.", "Without a U, r²SCAN can turn an insulating oxide or halide with moments into a metal.", "The magnetic orders were compared without spin–orbit coupling, which is strong on Os, and can change which is lowest.", "r²SCAN can give a metal moments that are too large, or that the real one lacks, and can choose the wrong order."], "caution": "Some of these results are doubtful; see the notes after them.", "values": {"band_gap_eV": 0.07, "gap_type": "indirect", "valence_top_at": "near k = (0.2, 1, 0.05)", "conduction_bottom_at": "zone-boundary point k = (0.5, 0.5, 0)", "least_direct_gap_eV": 0.16, "least_direct_gap_at": "near k = (0.65, 0, −0.01)", "band_gap_with_spin_orbit_eV": null, "sizes_of_the_largest_moments_within_atomic_spheres_μB": {"Os": 0.44}}, "structure": {"cell": {"a": 5.913, "b": 10.32, "c": 6.186, "beta": 105.23}, "sites": [["Na", "4g", 0, 0.1683, 0], ["Tl", "2c", 0, 0, 0.5], ["Tl", "4h", 0, 0.3309, 0.5], ["Os", "2b", 0, 0.5, 0], ["O", "4i", 0.3081, 0, 0.2146], ["O", "8j", 0.1915, 0.371, 0.1703]], "relaxed_in": "r²SCAN", "starting_structure": "a calculated one from the Alexandria database"}, "ground_state": {"method": "r²SCAN", "program": "dft", "energy_above_hull_meV_per_atom": 13, "band_gap_eV": 0.0, "band_gap_with_spin_orbit_eV": 0.0, "magnetic_order": "ferromagnetic"}, "notes_on_the_results": {"notes": ["Both edges belong to the majority spin.", "HSE06 can hold up moments and open a false gap in a compound of a 4d or 5d metal that is really a metal, as many ruthenates and molybdates are."]}, "run_times": {"this_property": ["HSE06 single point with band energies, 7 runs (12 atoms, 100 k-points, spin-polarised): from 1.8 min to 2.2 min (both of those: bands at 17 k-points) on 16 vCPUs (Intel Xeon), summing to 14 min.", "PBEsol+U single point, 6 runs (12 atoms, 18 k-points, spin-polarised): 4 to 7 s each on 4 vCPUs, summing to 33 s.", "PBEsol+U search for the lowest filling of the orbitals (12 atoms, 18 k-points, spin-polarised, light settings): 31 s on 4 vCPUs (AMD EPYC).", "Together these used 3.7 vCPU-hours."]}}